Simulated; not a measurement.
{"formula": "CeTcPH", "space_group": "P4/nmm", "property": "optical response and colour of a metal", "method": {"name": "r²SCAN", "program": "dft", "known_error": "In our tests on 21 metals, its reflectance near 633 nm missed the measured one by 4 percentage points in the median, but by 19 to 28 in copper, TiN and AuAl₂, and in an earlier test by 38 in VN."}, "notes": ["The spectrum is that of independent particles, without local fields or spin–orbit coupling. The free electrons' damping isn't calculated, but taken as 0.1 eV. The transitions between bands are smeared by 0.1 eV, and their lifetimes, which would smooth peaks and dips, are left out.", "A reflectance is a flat surface's at normal incidence, and the colour is that of its mirror reflection in daylight. They and ε are means over polarisations. The film is free-standing and has that mean ε, and the sunlight is AM1.5G. The sphere is far smaller than the wavelength, and a value for a range is a mean over photon energy.", "These are the figures of the magnetic order that is given, and can change much with that order. The plasma energy and colour can be far off if the moments are false. Correlation, which makes the electrons of a narrow f band heavier, is left out, so the real plasma energies are probably lower. r²SCAN misplaces the f levels of Ce, so the transitions from or to them are unreliable.", "The lowest plasmon is taken as the first energy at which ε₁ rises through zero with an ε₂ under 2, or under 5 if that zero is sharp. The strongest peak of energy loss can lie far higher. Over 8 eV ε₁ often grazes zero, so the plasmon can be many eV wide, and another zero could have counted. Its energy hasn't been tested against measurement.", "The remaining notes are on the crystal's structure and ground state.", "r²SCAN leaves the 4f electron of trivalent Ce at the Fermi level, which can make an insulator a metal. A partly filled 4f shell has several states in r²SCAN, and a calculation can end in one that is up to 0.1 eV per atom above the lowest.", "r²SCAN can give a metal moments that are too large, or that the real one lacks, and can choose the wrong order."], "caution": "The crystal's structure or ground state is in some doubt; see the notes after the results.", "values": {"unscreened_plasma_energy_of_free_electrons_eV": 2.42, "least_unscreened_plasma_energy_over_polarisations_eV": 1.59, "polarisation_of_plasmon_and_onset": "across c", "lowest_plasmon_eV": 16.96, "interband_onset_eV": null, "reflectance_percent": {"450 nm": 38, "550 nm": 44, "633 nm": 48, "650 nm": 48}, "permittivity_at_633_nm": {"ε1": 1.9, "ε2": 15}, "interband_ε2": {"0.5 eV": 42, "0.75 eV": 30, "1 eV": 26, "1.25 eV": 25, "1.5 eV": 21, "2 eV": 15, "3 eV": 9.7, "5 eV": 9.6}, "colour_CIELAB": {"L*": 73, "a*": -1, "b*": 7, "C*": 7}, "sunlight_absorbed_by_an_opaque_piece_percent": 51, "daylight_through_a_10_nm_film_percent": 32, "width_of_hyperbolic_range_eV": 0.0, "absorption_of_a_small_sphere_in_water_um2_per_um3": {"400 to 700 nm": 18, "700 to 1350 nm": 5.6}, "mean_interband_ε2_from_800_to_2500_nm": 27}, "structure": {"origin_choice": 2, "cell": {"a": 4.105, "c": 7.483}, "sites": [["Ce", "2c", 0.25, 0.25, 0.327], ["Tc", "2a", 0.75, 0.25, 0], ["P", "2c", 0.25, 0.25, 0.8432], ["H", "2b", 0.75, 0.25, 0.5]], "relaxed_in": "r²SCAN", "starting_structure": "a calculated one from the Alexandria database"}, "ground_state": {"method": "r²SCAN", "program": "dft", "energy_above_hull_meV_per_atom": 19, "magnetic_order": "ferromagnetic", "kind_of_order_is_decided_in_this_method": false}, "notes_on_the_results": {"notes": ["The free electrons' plasma energy is 2.42 eV (2.7 across c and 1.6 along c). The plasmon is given for light polarised across c, where the crystal conducts best. That polarisation's ε₁ first rises through zero at 0.44 eV, but with an ε₂ of 43 that is too damped to count as a plasmon. The lowest zero that is sharp, or has little loss, is the plasmon at 16.96 eV.", "Up to 8 eV, the mean ε₂ of the transitions between bands has a local peak of 11 at 4.8 eV. For light polarised across c, the ε₂ of the transitions between bands is already over 1 at 0.3 eV, the lowest energy that is looked at, so no onset is given. A clear window, in which it stays under 1 just above the plasmon, is looked for only where the plasmon lies under 5 eV.", "The absorption of a small sphere of it in water has no strong, clear peak between 0.5 and 5 eV, but rises to 47 μm² per μm³ by 5 eV. The sphere's plasmon needs ε₁ near −3.5 and a small ε₂.", "From 6.53 eV to 8 eV, the highest that is looked at, ε₁ is negative for one polarisation and positive for another, and that is the widest of several such stretches. But to count as hyperbolic it has to be larger in size than ε₂ in both, and no such range is 0.05 eV wide. Within that stretch it comes nearest at 6.96 eV, where ε is 0.87 + 6.3i across c and −2.3 + 6.2i along c.", "The remaining notes are on the crystal's structure and ground state.", "The magnetic order is undecided, since the lowest states are too close to rank with confidence."]}, "run_times": {"this_property": ["r²SCAN single point with independent-particle optics (8 atoms, 784 k-points, 73 empty bands, k·p interpolation between the k-points, spin-polarised): 14 min on 16 vCPUs (Intel Xeon)."]}}